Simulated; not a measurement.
{"formula": "MnFe2O4", "space_group": "Fd-3m", "property": "the gap in a hybrid made for molecules, with unscreened exchange at long range", "method": {"name": "a long-range corrected hybrid, starting from the crystal as relaxed in r²SCAN+U (U = 1.7 eV on Mn and 2.5 eV on Fe)", "program": "dft", "settings": {"hybrid": "CAM-B3LYP"}, "run_in": "CAM-B3LYP", "as_run": ["The DFT code calculated the crystal as relaxed in r²SCAN+U, with no atom moved and in its magnetic order, in CAM-B3LYP, which has 19% exact exchange at short range and 65% at long range, with parameters fitted to molecules."], "in_general": "CAM-B3LYP (Yanai et al., 2004) and LC-ωPBE (Vydrov and Scuseria, 2006) lack a crystal's screening. Spin–orbit coupling and zero-point motion are left out. Allowing for those, in our tests CAM-B3LYP's gaps were 1 to 3 eV too wide in semiconductors and main-group oxides, and LC-ωPBE's 4 to 5, reaching 5 and 7 with partly filled d shells. CAM-B3LYP was within about 1 eV in alkali halides and alkaline-earth fluorides. The DFT code gives the levels and the moments. Our own scripts find the band edges, taking levels between the k-mesh's points from a like hybrid of shorter range.", "caveats": ["It is calculated as a normal spinel, with all the Mn on the tetrahedral sites. Real samples are partly inverted."]}, "notes": ["The DFT code calculated the crystal as relaxed in r²SCAN+U, with no atom moved and in its magnetic order, in CAM-B3LYP, which has 19% exact exchange at short range and 65% at long range, with parameters fitted to molecules."], "values": {"band_gap_by_CAM-B3LYP_in_eV": 4.43}, "structure": {"origin_choice": 2, "cell": {"a": 8.532}, "sites": [["Mn", "8a", 0.125, 0.125, 0.125], ["Fe", "16d", 0.5, 0.5, 0.5], ["O", "32e", 0.2613, 0.2613, 0.2613]], "relaxed_in": "r²SCAN+U (U = 1.7 eV on Mn and 2.5 eV on Fe)", "starting_structure": "a measured one from the Crystallography Open Database"}, "notes_on_the_results": {"notes": ["Band gap (CAM-B3LYP): 4.43 eV, direct, at Γ. Both edges belong to the minority spin. r²SCAN+U's own gap is 1.03 eV, and direct.", "Moments in CAM-B3LYP: Mn 3.98 (3.93 before), Fe 4.04 (3.99 before), O 0.26 (0.26 before) μB, with a net moment of 5.00 μB per formula unit."]}, "run_times": {"this_calculation": ["CAM-B3LYP single point (14 atoms, 4×4×4 k-mesh, spin-polarised): 2.2 min on 16 vCPUs (Intel Xeon)."]}}